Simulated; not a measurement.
{"formula": "PbO", "space_group": "Pnma", "property": "dielectric response", "method": {"name": "r²SCAN perturbation theory for the field, and r²SCAN+rVV10 finite displacements for the vibrations, at 0 K", "program": "dft", "known_error": "In our tests of r²SCAN on salts of Pb or Bi, without spin–orbit coupling, the static permittivity was typically 17% from the measured one and up to 68% (12 crystals), and no electronic permittivity under 10 was compared with a measurement."}, "notes": ["The indices and the reflectance, at normal incidence, hold well below the gap and above the vibrations, and the polarisability is by Clausius and Mossotti's relation. A single permittivity is a mean over directions, and the single index and the reflectance follow from the mean electronic permittivity. The principal indices are listed lowest first, and the birefringence is their spread.", "Tensors have x along a and y in the plane of a and b, and a Born tensor is that of the atom at its site's listed position, with a row for each direction of the field.", "The listed frequencies are harmonic, at Γ and transverse, with each degenerate set given once. Stability away from Γ wasn't calculated.", "The remaining notes are on the crystal's structure and ground state.", "The gap in r²SCAN+rVV10 is typically 20 to 30% too narrow, by our tests.", "With spin–orbit coupling a gap in r²SCAN+rVV10 is usually too narrow, so it needn't be nearer the real one than the gap without."], "caution": "Some of these results are doubtful; see the notes after them.", "structure": {"cell": {"a": 12.053, "b": 3.495, "c": 3.567}, "sites": [["Pb", "4c", 0.1353, 0.25, 0.2416], ["O", "4c", 0.3175, 0.25, 0.1539]], "relaxed_in": "r²SCAN+rVV10", "starting_structure": "a calculated one from the Open Quantum Materials Database"}, "values": {"static_permittivity": 34.7, "electronic_permittivity": 6.65, "ionic_permittivity": 28.1, "refractive_index": 2.58, "principal_refractive_indices": [2.444, 2.61, 2.678], "birefringence": 0.234, "reflectance_below_the_gap": 0.195, "electronic_polarisability_Å3_per_formula_unit": 5.86, "static_permittivity_tensor": [[8.87, 0, 0], [0, 50.9, 0], [0, 0, 44.5]], "electronic_permittivity_tensor": [[5.97, 0, 0], [0, 7.17, 0], [0, 0, 6.81]], "born_charges_e": [{"site": "Pb", "mean": 3.02, "tensor": [[2.47, 0, 0.15], [0, 3.46, 0], [-0.25, 0, 3.14]]}, {"site": "O", "mean": -3.02, "tensor": [[-2.47, 0, 0.41], [0, -3.46, 0], [0.55, 0, -3.14]]}], "infrared_active_frequencies_cm-1": [64, 121, 155, 171, 291, 419, 439], "permittivity_that_each_adds": [0.0, 6.6, 14.6, 5.76, 0.01, 0.19, 0.95], "other_optical_frequencies_cm-1": [16, 17, 35, 55, 58, 66, 125, 157, 173, 294, 298, 301, 415, 532], "highest_polar_longitudinal_frequency_cm-1": 534}, "measured": ["Measured on PbO (litharge, P4/nmm): refractive index 2.61 (average index).", "Measured on PbO (phase not stated): refractive index 2.61.", "Measured on PbO (phase not stated): refractive index 2.61 (single crystal, median index).", "Measured on PbO (phase not stated): size of the birefringence 0.13.", "Measured on PbO (phase not stated): static permittivity 25.9 (298 K).", "Measured on PbO (tetragonal, P4/nmm): static permittivity 25.9.", "Measured on PbO (phase not stated): static permittivity 26."], "ground_state": {"method": "r²SCAN+rVV10", "program": "dft", "energy_above_hull_meV_per_atom": 35, "magnetic_order": "none"}, "notes_on_the_results": {"notes": ["Light that passes straight through the layers has indices of 2.610 and 2.678, which differ by 0.068.", "For a field straight across the layers the static permittivity is 8.87. Of the 28.1 that the ions add to the mean permittivity, 14.6 comes from the vibration at 155 cm⁻¹ (kinetic energy 93% O), 6.60 from that at 121 cm⁻¹ (66% Pb and 34% O) and 5.76 from that at 171 cm⁻¹ (59% O and 41% Pb). The polar vibrations' mean frequency, weighted by what each adds and taken over inverse squares, is 149 cm⁻¹.", "The lowest optical vibration's kinetic energy is 93% Pb, and the highest one's 93% O.", "The lowest frequency is too near zero to tell whether the crystal would distort, since for such a vibration a real one under 20 cm⁻¹ can't be told from an imaginary one.", "The structure's symmetry forbids piezoelectricity.", "The remaining notes are on the crystal's structure and ground state.", "The crystal lies 35 meV per atom above another structure of this formula, a measured one (COD 9012701) in space group P4/nmm."]}, "run_times": {"this_property": ["r²SCAN+rVV10 finite-difference Γ-point phonons with their ground state (8 atoms, 112 k-points): 18 s on 16 vCPUs (AMD EPYC).", "r²SCAN DFPT permittivity and Born charges with their ground state (8 atoms, 112 k-points, further k-points of its own for the field's response): 29 s on 16 vCPUs (AMD EPYC).", "Together these used 13 vCPU-minutes."]}}